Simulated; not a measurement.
{"formula": "SrCaMgAs2", "space_group": "Cmc2_1", "property": "Pockels effect", "method": {"name": "r²SCAN perturbation theory for χ⁽²⁾, the Raman tensors and the Born charges, and r²SCAN+rVV10 finite displacements for the vibrations at Γ, in a clamped cell at 0 K and at low optical frequency", "program": "The DFT code, with our own scripts for combining those by Veithen, Gonze and Ghosez's formula", "known_error": "In our tests on three crystals whose gaps in r²SCAN are under 1.5 eV, CdSe's r was 0.9 times the measured one, GaAs's 1.4 times, and CuCl's had the wrong sign."}, "notes": ["r is in Voigt's notation, with x, y and z along a, b and c. Symmetry gives the entries that aren't listed, and all change sign in the inverted crystal.", "Each largest value is over all polarisations of the light and directions of the field. The field's sense, which isn't given, is the one that makes r positive, and its parts' signs follow that.", "A field E changes the refractive index n by −n³rE/2.", "The remaining notes are on the crystal's structure and ground state.", "The gap in r²SCAN+rVV10 is typically 20 to 30% too narrow, by our tests."], "structure": {"cell": {"a": 4.376, "b": 16.999, "c": 7.066}, "sites": [["Sr", "4a", 0, 0.1994, 0], ["Ca", "4a", 0, 0.0282, 0.309], ["Mg", "4a", 0, 0.404, 0.1455], ["As", "4a", 0, 0.1695, 0.5476], ["As", "4a", 0, 0.4419, 0.519]], "relaxed_in": "r²SCAN+rVV10", "starting_structure": "a calculated one, made by putting other elements into a structure from the Materials Project or the Crystallography Open Database and relaxing it with the learned potential PET-OMat"}, "values": {"largest_r_pm_per_V": 2.29, "largest_n3r_pm_per_V": 48.6, "largest_n3r_over_the_permittivity_along_the_field_pm_per_V": 2.88, "of_the_largest_r": {"light_polarised": "along b", "field": "along c", "electrons_part_pm_per_V": 0.72, "ions_part_pm_per_V": 1.56, "clamped_permittivity_along_the_field": 16.9, "vibrations_that_give_most": [{"frequency_cm-1": 77, "part_pm_per_V": 0.93, "kinetic_energy": "68% on Sr and 24% on As"}, {"frequency_cm-1": 135, "part_pm_per_V": 0.75, "kinetic_energy": "48% on Sr and 38% on As"}, {"frequency_cm-1": 187, "part_pm_per_V": -0.55, "kinetic_energy": "69% on Ca and 26% on As"}]}, "r_pm_per_V": {"r23": -2.29, "r42": -1.28, "r33": 1.2, "r51": 0.69, "r13": -0.54}, "electrons_parts_pm_per_V": {"r23": -0.72, "r42": -0.72, "r33": 0.72, "r51": 0.59, "r13": 0.59}, "ions_parts_pm_per_V": {"r23": -1.56, "r42": -0.56, "r33": 0.48, "r51": 0.1, "r13": -1.13}, "refractive_indices_for_light_polarised": {"along a": 2.786, "along b": 2.771, "along c": 2.782}}, "ground_state": {"method": "r²SCAN+rVV10", "program": "dft", "energy_above_hull_meV_per_atom": 0, "magnetic_order": "none"}, "notes_on_the_results": {"notes": ["The electrons' response keeps r²SCAN's own gap, which is about 1.3 eV on its k-mesh, though a mesh can miss the band edges. The cell is clamped, as above its acoustic resonances, so the part that a piezoelectric strain adds is left out.", "The product n³r is largest for about the same light and field as r.", "The ratio of n³r to the clamped permittivity along the field is largest for about the same light and field as r."]}, "run_times": {"this_property": ["r²SCAN DFPT Raman tensors and χ⁽²⁾ with their ground state (10 atoms, 48 k-points, 384-point k-mesh for the density and further k-points of its own for the field's response): 6.6 min on 16 vCPUs (AMD EPYC).", "r²SCAN+rVV10 finite-difference Γ-point phonons with their ground state (10 atoms, 60 k-points): 2.0 min on 16 vCPUs (Intel Xeon).", "r²SCAN DFPT permittivity and Born charges with their ground state (10 atoms, 60 k-points, 300-point k-mesh for the density and further k-points of its own for the field's response): 70 s on 16 vCPUs (AMD EPYC).", "Together these used 2.6 vCPU-hours."]}}